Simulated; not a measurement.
{"conductor": "W (bcc)", "boundary": "Σ31 (7-32)[11-2] symmetric tilt boundary", "disorientation_deg": 52.2, "series": ["The resistance of grain boundaries in W (bcc): symmetric tilt about [11-2]", "The resistance of the Σ31 (7-32)[11-2] symmetric tilt boundary in cubic conductors"], "method": "Landauer transmission at zero bias between two semi-infinite perfect crystals, from plane-wave PAW DFT in our DFT code, in r²SCAN, PBEsol, LAK (the meta-GGA of Lebeda, Aschebrock and Kümmel) and PBEsol+SOC (with spin–orbit coupling), all on one structure. The junction's potential comes from a slab of 120 atoms, with about 15 Å or more of each crystal, k-points that span 38 Å or more, a Gaussian smearing of 0.1 eV and no search for lower electronic states. Each crystal's potential comes from a bulk run of its own. The plane waves fade out smoothly around 330 eV in r²SCAN, 330 eV in PBEsol, 570 eV in LAK and 330 eV in PBEsol+SOC. The conductance per area, G, is averaged over the electrons' energies at 300 K, with the atoms at rest, and is summed over 786 inequivalent k-points in r²SCAN, which the program refined. With G₁ and G₂ the perfect crystals' ballistic conductances, the specific resistance is 1/G − (1/G₁ + 1/G₂)/2, a formula that takes the arriving electrons' directions to be randomised. 1 fΩ m² is 10⁻¹⁵ Ω m². In r²SCAN, PBEsol, LAK and PBEsol+SOC we left out the program's second self-consistent run, at 300 K and on refined k-points.", "structure_found_by": "The clean boundary is flat, ordered and at 0 K. 1,247 trials on interatomic potentials, ranked by the learned potential PET-MAD, proposed its forms. r²SCAN relaxed the best in a periodic bicrystal, whose boundaries are about 13 Å apart, and this is the lowest that ended soundly, or the simplest that ties with it. It was then set between two perfect crystals at r²SCAN's lattice, which were held at the offset of that bicrystal's grains, and r²SCAN relaxed the 19 Å between them again, in a slab with about 7 Å or more of each.", "tests": "On 15 ordered grain boundaries in 11 conductors, 25 Å of each crystal in the slab changed the resistance by at most 0.5%. Relaxing a region about 10 Å thicker around each of those boundaries changed its resistance by at most 2%. As a second code, SIESTA with TBtrans repeated 200 of our smaller ordered boundaries in PBEsol, on the same structures and by the same formula. Of those, 95 had a guest, and 183 were drawn at random. It gave no result on 2 more. Our DFT code's whole resistance differed from SIESTA's by a median 1.3%, and by at most 20%.", "lab_check": "This method missed its lab check. As a share of what measured polycrystals show for each boundary crossed, which is itself uncertain by up to twofold, the median resistance of clean coincidence boundaries was about 90% in Al, 20% in Cu and 20% in Ni. Against less certain measurements it was about 50% in Au and 80% in Mo. Aluminium's coherent twin resisted 9 times as much as in its one measurement, in each of two programs. Earlier studies by this method missed too, as real boundaries in bulk metals resisted more than the calculated ones.", "doubts": ["Some of these results are doubtful; see the notes after them."], "results": {"r²SCAN": {"specific_resistance_fOhm_m2": 1.49, "conductance_per_fOhm_m2": 0.3754, "perfect_crystal's_ballistic_conductance_per_fOhm_m2": 0.853, "percent_of_channels_reflected": 56.0, "program's_estimate_of_the_k_sum's_error_in_the_conductance_percent": 0.8}, "PBEsol": {"specific_resistance_fOhm_m2": 1.37, "conductance_per_fOhm_m2": 0.4107, "perfect_crystal's_ballistic_conductance_per_fOhm_m2": 0.936, "percent_of_channels_reflected": 56.1, "program's_estimate_of_the_k_sum's_error_in_the_conductance_percent": 0.7}, "LAK": {"specific_resistance_fOhm_m2": 1.73, "conductance_per_fOhm_m2": 0.3264, "perfect_crystal's_ballistic_conductance_per_fOhm_m2": 0.748, "percent_of_channels_reflected": 56.3, "program's_estimate_of_the_k_sum's_error_in_the_conductance_percent": 0.6}, "PBEsol+SOC": {"specific_resistance_fOhm_m2": 1.58, "conductance_per_fOhm_m2": 0.3525, "perfect_crystal's_ballistic_conductance_per_fOhm_m2": 0.795, "percent_of_channels_reflected": 55.6, "program's_estimate_of_the_k_sum's_error_in_the_conductance_percent": 0.7}}, "range_across_methods_as_percent_of_their_mean": 23.3, "resistivity_that_one_such_boundary_across_a_line_every_10_nm_would_add_uOhm_cm": {"r²SCAN": 14.9, "PBEsol": 13.7, "LAK": 17.3, "PBEsol+SOC": 15.8}, "copper_calculated_likewise": {"boundary": "Σ5 (210)[001] symmetric tilt boundary", "specific_resistance_fOhm_m2": {"r²SCAN": 0.142, "PBEsol": 0.14, "LAK": 0.146}, "this_boundary's_over_that": {"r²SCAN": 10, "PBEsol": 9.8, "LAK": 12}}, "the_boundary": {"about": "In r²SCAN, for the clean boundary in the periodic bicrystal. A bond joins atoms within 3.83 Å. An atom is disturbed if its neighbours lie, as a root mean square, over a tenth of the shortest bond from their places in either grain.", "lattice_constants_A": [3.169, 3.169, 3.169], "energy_J_m2": 2.718, "excess_volume_A3_per_A2": 0.31, "repeat's_area_A2": 39.5, "the_boundary's_plane_is": "no mirror or glide plane", "disturbed_atoms_per_nm2": 30.4, "net_bonds_missing_per_nm2": 7.6, "shortest_distances_A": {"bicrystal": {"W–W": 2.48}, "bulk": {"W–W": 2.74}}}, "its_electrons": {"method": "r²SCAN", "percent_reflected_at_0.15_eV_below_the_Fermi_level_at_it_and_0.15_eV_above": [53, 56, 58], "least_and_most_Bader_charge_e": {"between_the_crystals": {"W": [-0.1, 0.14]}, "in_the_lower_crystal": {"W": 0.01}}}, "structure": {"repeat_in_the_plane_A": [[7.7624, 0.0, 0.0], [1.2937, 5.0934, 0.0]], "lower_crystal": {"fills_the_heights_below_A": 3.894, "vectors_A": [[1.2937, 5.0934, 0.0], [-7.7624, 0.0, 0.0], [2.5875, 0.8215, 0.4025]], "atoms_A": [["W", 5.616, 1.737, 6.51]]}, "atoms_between_A": [["W", 6.909, 1.902, 4.092], ["W", 1.731, 2.722, 4.494], ["W", 4.324, 3.544, 4.896], ["W", 6.913, 4.367, 5.303], ["W", 0.437, 0.092, 5.701], ["W", 3.028, 0.915, 6.102], ["W", 5.621, 1.734, 6.508], ["W", 8.194, 2.558, 6.912], ["W", 3.029, 3.375, 7.306], ["W", 5.628, 4.195, 7.719], ["W", 8.192, 5.026, 8.138], ["W", 1.72, 0.746, 8.497], ["W", 4.343, 1.555, 8.911], ["W", 6.892, 2.395, 9.379], ["W", 1.701, 3.211, 9.682], ["W", 4.367, 4.007, 10.081], ["W", 6.907, 4.873, 10.66], ["W", 0.426, 0.6, 10.905], ["W", 3.098, 1.357, 11.192], ["W", 5.595, 2.198, 12.0], ["W", 8.164, 3.037, 12.147], ["W", 3.007, 3.858, 12.267], ["W", 2.075, 1.224, 13.496], ["W", 7.193, 0.402, 13.55], ["W", 5.899, 4.63, 13.75], ["W", 3.504, 3.782, 14.692], ["W", 0.833, 3.059, 14.902], ["W", 6.017, 2.221, 15.133], ["W", 3.476, 1.338, 15.741], ["W", 0.816, 0.573, 16.116], ["W", 7.314, 4.841, 16.405], ["W", 4.759, 3.991, 16.916], ["W", 2.116, 3.188, 17.329], ["W", 7.304, 2.372, 17.673], ["W", 4.739, 1.537, 18.089], ["W", 2.136, 0.721, 18.501], ["W", 8.602, 5.0, 18.891], ["W", 6.032, 4.174, 19.299], ["W", 3.437, 3.352, 19.706], ["W", 0.846, 2.532, 20.106], ["W", 6.031, 1.711, 20.509], ["W", 3.441, 0.891, 20.914], ["W", 0.853, 0.069, 21.314], ["W", 7.325, 4.341, 21.719], ["W", 4.735, 3.52, 22.123], ["W", 2.145, 2.699, 22.523]], "upper_crystal": {"fills_the_heights_above_A": 22.72, "vectors_A": [[-1.2937, -5.0934, 0.0], [7.7624, 0.0, 0.0], [-2.5875, -0.8215, 0.4025]], "atoms_A": [["W", 3.441, 3.356, 19.702]]}}, "notes_on_the_results": {"doubts": ["In the transmission's longer slab r²SCAN leaves a force of 0.10 eV/Å on a relaxed atom."]}, "run_times": ["r²SCAN relaxation between two leads, in our DFT code (80 atoms): 150 s on 32 vCPUs (Intel Xeon).", "r²SCAN transmission in our DFT code (120 atoms): 182 s on one H100.", "PBEsol transmission in our DFT code (120 atoms): 157 s on one H100.", "LAK transmission in our DFT code (120 atoms): 196 s on one H100.", "PBEsol+SOC transmission in our DFT code (120 atoms): 961 s on one H100."]}